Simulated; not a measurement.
{"formula": "CoAl3O6", "space_group": "R3", "property": "lattice thermal conductivity", "of": {"temperature_K": 600}, "method": {"name": "the phonons' Boltzmann equation with three-phonon, four-phonon and isotope scattering, and wave-like tunnelling between branches, on forces from r²SCAN+U", "program": "The DFT code, phono3py 4.13 and FourPhonon 1.3, with our own scripts for the force constants", "known_error": "In our test of r²SCAN near 300 K on 44 crystals that are bonded in three dimensions, it lay typically 13% above single crystals' measured values and 50% above polycrystals', and one in ten was off by a factor of 2."}, "notes": ["The conductivity is a mean over directions, for the perfect lattice as it is at 0 K, whether or not that survives to this temperature.", "The force constants were fitted to the forces in 142 randomly displaced supercells, with Born charges found by perturbation theory with r²SCAN+U.", "The strongest bonds set the cubic forces' share, which says little of a loosely held atom.", "The carriers' medians are weighted by the heat that each mode carries, and that of the free path needn't be the product of the other two. These medians follow whichever modes still carry the heat, so more scattering can raise them.", "Branches are counted from the lowest at each wavevector.", "The phonons' mesh has 1,089 wavevectors, and a listed mode's share of the heat is that of all its equivalent wavevectors together. The modes nearest Γ also stand for the longer waves that the mesh misses, so their shares, and those of the lowest frequencies, depend on the mesh.", "Tunnelling between branches is in the conductivity, and is left out of the shares of the heat and of the medians.", "The crystal is taken as perfectly ordered, and any mixing of its elements on one kind of site, as in a solid solution, would usually lower the conductivity, and greatly if their masses differ widely.", "An element's sites are numbered in the order in which the structure lists them.", "Wavevectors q are in the reciprocal axes of the conventional cell.", "The remaining notes are on the crystal's structure and ground state.", "In a compound of low-spin Fe, Co or Ni without moments, the gap in r²SCAN+U can be too wide as well as too narrow."], "structure": {"cell": {"a": 4.764, "c": 12.998}, "sites": [["Co", "3a", 0, 0, 0], ["Al", "3a", 0, 0, 0.199], ["Al", "3a", 0, 0, 0.4934], ["Al", "3a", 0, 0, 0.6947], ["O", "9b", 0.0267, 0.6692, 0.7626], ["O", "9b", 0.0315, 0.3612, 0.2616]], "relaxed_in": "r²SCAN+U (U = 2.3 eV on Co)", "starting_structure": "a calculated one, made by putting other elements into a structure from the Materials Project or the Crystallography Open Database and relaxing it with the learned potential PET-OMat"}, "values": {"conductivity_W_per_m_K": 15, "conductivity_by_axis_W_per_m_K": {"a": 14, "b": 14, "c": 15}, "isotopically_pure_conductivity_W_per_m_K": 15, "conductivity_in_100_nm_grains_W_per_m_K": 11, "conductivity_by_axis_within_one_100_nm_grain_W_per_m_K": {"a": 10, "b": 10, "c": 11}, "frequency_below_which_heat_is_carried_in_100_nm_grains_cm-1": {"50%": 182, "90%": 407}, "percent_of_heat_by_the_lowest_three_branches_in_100_nm_grains": 77, "lattice_thermal_diffusivity_mm2_per_s": 3.4, "isochoric_heat_capacity_MJ_per_m3_K": 4.29, "heat_carriers": {"median_free_path_nm": 25, "median_speed_km_per_s": 5.7, "median_lifetime_ps": 3.8, "percent_of_heat_capacity_that_carries_half_the_heat": 1.0}, "frequency_below_which_heat_is_carried_cm-1": {"50%": 150, "90%": 362}, "percent_of_heat_by_frequency_cm-1": {"0 to 50": 6, "50 to 100": 26, "100 to 150": 18, "150 to 200": 19, "200 to 250": 13, "250 to 300": 6, "300 to 350": 2, "350 to 400": 3, "400 to 450": 2, "450 to 500": 2, "over 500": 3}, "percent_of_heat_by_branch": {"1": 21, "2": 33, "3": 29, "4": 2, "5": 1, "6": 1, "7 to 30": 11}, "modes_that_carry_the_most_heat": [{"branch": 3, "at": "q = (1/11, 0, 0)", "equivalent_wavevectors": 6, "frequency_cm-1": 75, "speed_km_per_s": 10, "lifetime_ps": 21, "percent_of_heat": 6.7}, {"branch": 3, "at": "q = (0, 0, 1/3)", "equivalent_wavevectors": 2, "frequency_cm-1": 86, "speed_km_per_s": 9.9, "lifetime_ps": 26, "percent_of_heat": 3.6}, {"branch": 2, "at": "q = (1/11, 0, 0)", "equivalent_wavevectors": 6, "frequency_cm-1": 46, "speed_km_per_s": 6.2, "lifetime_ps": 26, "percent_of_heat": 3.1}, {"branch": 2, "at": "q = (1/11, 0, 1/3)", "equivalent_wavevectors": 6, "frequency_cm-1": 69, "speed_km_per_s": 6.1, "lifetime_ps": 26, "percent_of_heat": 3.0}, {"branch": 2, "at": "q = (0, 1/11, 1/3)", "equivalent_wavevectors": 6, "frequency_cm-1": 70, "speed_km_per_s": 6.1, "lifetime_ps": 19, "percent_of_heat": 2.2}, {"branch": 1, "at": "q = (1/11, 0, 0)", "equivalent_wavevectors": 6, "frequency_cm-1": 42, "speed_km_per_s": 5.7, "lifetime_ps": 20, "percent_of_heat": 2.0}, {"branch": 1, "at": "q = (0, 1/11, 1/3)", "equivalent_wavevectors": 6, "frequency_cm-1": 66, "speed_km_per_s": 5.9, "lifetime_ps": 18, "percent_of_heat": 2.0}, {"branch": 3, "at": "q = (1/11, 0, 1/3)", "equivalent_wavevectors": 6, "frequency_cm-1": 113, "speed_km_per_s": 9.7, "lifetime_ps": 6.2, "percent_of_heat": 1.8}], "heat_capacity_weighted_anharmonic_linewidth_percent_of_frequency": 1.4, "cubic_forces_at_classical_thermal_displacements_percent_of_harmonic": 16, "four_phonon_percent_of_heat_carrying_phonons_scattering": 5, "tunnelling_percent_of_conductivity": 5}, "ground_state": {"method": "r²SCAN+U", "program": "dft", "energy_above_hull_meV_per_atom": 23, "magnetic_order": "none"}, "notes_on_the_results": {"notes": ["The conductivity would be 5% higher without four-phonon scattering, and unchanged in the relaxation-time approximation.", "Our own correction for the longest sound waves, which phono3py's mesh samples poorly, gives 11% of the conductivity.", "The grains' walls are taken to scatter every phonon. The conductivity in grains includes 0.68 W/(m K) of tunnelling, which was calculated again with the walls' scattering added to the modes' widths. The values by axis within one grain include tunnelling.", "Tunnelling isn't calculated again for the mean values without four-phonon scattering and with one isotope of each element, but is held at 0.68 W/(m K).", "By the fitted force constants, the lowest optical mode at Γ is 312 cm⁻¹, moving the atoms mostly along c, with 73% of its kinetic energy on Al (31% on Al2 and 27% on Al3) and 24% on Co; and the lowest mode of the waves that double the cell, at q = (0, 0, 3/2), is 199 cm⁻¹, moving the atoms mostly perpendicular to c, with 44% of its kinetic energy on Co, 32% on O (19% on O1 and 14% on O2) and 23% on Al (19% on Al3). A mode can be low because its atoms are heavy, so these shares needn't show which atom is held most loosely.", "A separate calculation of its harmonic spectrum, by frozen waves, found no imaginary mode at its own wavevectors."]}, "run_times": {"this_property": ["Drawing of randomly displaced supercells: 1 s on 4 vCPUs (AMD EPYC).", "r²SCAN+U single point, 144 runs: from 7 s (30 atoms, 9 k-points) to 24 s (50 atoms, 12 k-points) on 4 vCPUs (AMD EPYC), summing to 36 min.", "r²SCAN+U single point, 2 runs (50 atoms, 16 k-points): 9 to 10 s each on 16 vCPUs (AMD EPYC).", "r²SCAN+U DFPT permittivity and Born charges with their ground state (10 atoms, 100 k-points, further k-points of its own for the field's response): 11 s on 16 vCPUs (AMD EPYC).", "phono3py and FourPhonon, phonon Boltzmann transport with three-phonon scattering and randomly sampled four-phonon processes, after a fit of force constants to given forces (10 atoms, 1,089 three-phonon q-points): 5.7 min on 16 vCPUs (AMD EPYC).", "Together these used 4.1 vCPU-hours."]}}